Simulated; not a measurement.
{"formula": "In2Te2Se", "space_group": "I4_1md", "property": "a calculation that gave no result", "of": {"calculation": "a switching path"}, "method": {"name": "a switching path, for the crystal as relaxed in r²SCAN+rVV10", "program": "The DFT code for the ground state"}, "notes": ["The remaining notes are on the crystal's structure and ground state.", "The gap in r²SCAN+rVV10 is typically 20 to 30% too narrow, by our tests.", "With spin–orbit coupling a gap in r²SCAN+rVV10 is usually too narrow, so it needn't be nearer the real one than the gap without."], "structure": {"cell": {"a": 7.917, "c": 12.769}, "sites": [["In", "8b", 0, 0.2413, 0], ["Te", "8b", 0, 0.2371, 0.2191], ["Se", "4a", 0, 0, 0.6315]], "relaxed_in": "r²SCAN+rVV10", "starting_structure": "a calculated one from the Alexandria database"}, "ground_state": {"method": "r²SCAN+rVV10", "program": "dft", "energy_above_hull_meV_per_atom": 83, "magnetic_order": "none"}, "notes_on_the_results": {"notes": ["The polarisation would be the change from a reference, a non-polar structure halfway to the reversed crystal, and each one that DFT was given couldn't be relaxed, or changed too far as it relaxed. The search found only far references, which take a large shear, or a shift of over 1.2 Å for some atom or 0.56 Å as a root mean square. A real crystal may well not switch by so long a route. Of three far references that were found, DFT was given only the nearest two."]}, "run_times": {"this_calculation": ["The learned potential PET-OMat, screening of polarisation-switching paths (10 atoms, 3 paths): 23 s on 4 vCPUs (AMD EPYC).", "r²SCAN+rVV10 relaxation, unconverged (10 atoms, 3×3×3 k-mesh, 31 steps): 71 s on 4 vCPUs (AMD EPYC).", "r²SCAN+rVV10 relaxation (10 atoms, 32 k-points, 6 steps): 21 s on 4 vCPUs (AMD EPYC).", "r²SCAN+rVV10 relaxation, 5 runs (10 atoms): from 12 s (147 k-points, 5 steps) to 35 s (147 k-points, 14 steps) on 16 vCPUs (AMD EPYC), summing to 2.1 min.", "r²SCAN+rVV10 single point (10 atoms, 300 k-points): 16 s on 16 vCPUs (AMD EPYC).", "Together these used 46 vCPU-minutes."]}}